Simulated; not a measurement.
{"formula": "BN", "space_group": "F-43m", "property": "refractive index and optical absorption", "method": {"name": "r²SCAN by independent particles, moved to HSE06's gap, without excitons, local fields, phonons or spin–orbit coupling", "program": "dft", "known_error": "In our tests on 54 crystals with direct gaps over 1.2 eV, it missed the refractive index measured below the gap by 3% on average, while Abbe numbers were about a quarter too high, and absorption near the edge was often only half the measured."}, "notes": ["The remaining notes are on the crystal's structure and ground state.", "The measured crystal that matches it was made under high pressure, and may be only metastable at normal pressure.", "A real form can lie above another if it is made at high pressure or temperature. DFT can also misrank two forms, as r²SCAN puts rutile above anatase, and hcp Co above bcc.", "The gap in r²SCAN is typically 20 to 30% too narrow, by our tests."], "values": {"refractive_index_at_long_wavelengths": 2.05, "electronic_permittivity": 4.19, "refractive_index_at_589_nm": 2.06, "abbe_number": 94, "onset_of_direct_absorption_at_1_per_μm_eV": 10.59, "onset_above_band_gap_eV": 4.8, "onset_of_direct_absorption_at_10_per_μm_eV": 10.6, "direct_absorption_at_589_nm_per_μm": 0, "efficiency_of_an_ideal_solar_cell_0.5_μm_thick_by_direct_absorption_percent": 0.0}, "measured": ["The measured electronic permittivity is 4.46, from optical interference spectra, on platelets (Eremets et al., Physical Review B, 1995).", "The measured refractive index is about 2.1, in the infrared, at 300 K (quoted by the Ioffe Institute's archive of semiconductors).", "An index that is measured with visible or near-infrared light lies above its long-wavelength limit, and the more so the nearer the light is to the gap.", "Measured: electronic permittivity 4.5 (cubic, 300 K).", "Measured: electronic permittivity 4.46 (zincblende, 300 K).", "Measured: refractive index 2.12 (cubic).", "Measured: refractive index 2.117 (zincblende, visible range).", "Measured: refractive index 2.097 (cubic, at 712.5 nm, 300 K)."], "structure": {"cell": {"a": 3.61}, "sites": [["B", "4a", 0, 0, 0], ["N", "4c", 0.25, 0.25, 0.25]], "relaxed_in": "r²SCAN", "starting_structure": "a measured one from the Crystallography Open Database"}, "ground_state": {"method": "r²SCAN", "program": "dft", "energy_above_hull_meV_per_atom": 59, "magnetic_order": "none"}, "notes_on_the_results": {"notes": ["Every transition is moved up by 1.00 eV, which makes the least direct gap 10.59 eV, as in HSE06. The band gap in HSE06 is 5.79 eV, and without phonons nothing is absorbed between the two.", "The transition across r²SCAN's least direct gap, at Γ, is allowed: its Kane energy 2|p|²/m is 17 eV, as a mean over polarisations. Several states lie at each end, and the Kane energy is summed over those at one end.", "Up to 18 eV, the mean ε₂, smoothed, has peaks of 17 at 13.9 eV and 6.8 at 16.4 eV.", "The onsets share the error of HSE06's gap. In our tests on crystals other than halides to which it gave 4 to 6 eV, HSE06 missed 14 measured band gaps by 0.4 eV on average, nearly always too narrow, and 28 edges of absorption by as much, either way.", "The remaining notes are on the crystal's structure and ground state.", "The crystal lies 59 meV per atom above another structure of this formula, a measured one (COD 9008997) in space group P6_3/mmc, whose strongest bonds, judged by their lengths, form layers."]}, "run_times": {"this_property": ["HSE06 single point with band energies (2 atoms, 432 k-points, bands at 1 k-point): 2 s on 16 vCPUs (Intel Xeon).", "r²SCAN single point with independent-particle optics, 2 runs (2 atoms, 11×11×11 k-mesh): 3 s (6 empty bands) and 4 s (1 k-point for the optics, 5 empty bands) on 4 vCPUs (Intel Xeon).", "Together these used 60 vCPU-seconds."]}}